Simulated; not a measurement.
{"step": "CH2CH2I* → CH2CHI* + H*", "face": "Co(0001)", "about": "Part of a network of reactions for the thermal atomic layer deposition of Co on itself. The slab was cut from the crystal at rev-vdW-DF2's lattice (a = 2.478, c = 4.003 Å), and is 6.0 Å thick, with its lowest 50% of atoms held. It's a magnet in rev-vdW-DF2, with up to 1.7 μB on an atom, and the learned potentials that proposed its structures take no spin. In rev-vdW-DF2's tests of this slab with Cl, CO and an adatom, a finer k-mesh than the energies' moved an energy of adsorption by up to 0.02 eV (1.2%), a wider cell (where the site was the same) by 0.01 eV (0.7%), and more held layers by 0.02 eV (0.9%), where the percentages are of those energies' mean size. r²SCAN+rVV10 makes the clean slab a stronger magnet than rev-vdW-DF2 does (1.80 μB an atom against 1.67), and can stand apart on it: counted from CH₄ and H₂, it puts a C atom 0.67 eV higher, against at most 0.13 on the pure metals without spin.", "method": "Plane-wave PAW DFT in our DFT code. rev-vdW-DF2 made the structures and vibrations, from starts that learned potentials proposed, and r²SCAN+rVV10, optB88-vdW and RPBE are single points on those structures. optB88-vdW is close kin to rev-vdW-DF2, so their agreement shows little, and RPBE has no dispersion, so it binds large fragments too weakly. A star marks what is adsorbed. Each fragment is alone in its cell on a clean face, where a film that grows is crowded and rough. Energies are electronic, with no zero-point energy unless they say so. The slab is Co64, with its lowest 32 atoms held, in a cell of 0.85 nm² by 22.5 Å, with a dipole correction. Its k-mesh is 2×2 shifted for structures and 3×3 shifted for energies, which are extrapolated from a Gaussian smearing of 0.2 eV. Each energy had a search for lower electronic states. rev-vdW-DF2's also tested for a magnet, and the other methods have spin only where it found one. Wavenumbers are with the slab held still, so by the reduced mass the stretch of a bond to one of its atoms is too low, by up to about half where that atom is much the lighter. Reactants and products are each at their lowest found, and apart, from runs that aren't among those timed here. Atoms count as bonded within 1.22 times the sum of their covalent radii plus 0.1 Å, and hollows of different stacking aren't told apart.", "search": "The learned potential PET-MAD began 36 scans and 80 guesses with the bonds half made, and refined the lowest. Another learned potential climbed from 32 copies of the lowest tops. DFT tried 1 of the lowest paths, and a lower one may exist. Moves between sites and conformers are taken to be faster than the step. One calculator jumped between all these structures, which is the likely cause of any warning on its trajectory's energy.", "known_errors": ["Against 15 barriers of small molecules on Ru, Rh, Ir and NiAl, derived from measurements (three are those of functionals that match molecular beams, one of them RPBE), the mean absolute error was 0.41 eV (46% of the mean size) in rev-vdW-DF2, 0.50 (55%) in r²SCAN+rVV10, 0.35 (39%) in optB88-vdW and 0.16 (18%) in RPBE. On average rev-vdW-DF2 put the 7 from the gas 0.56 eV (77%) too low, the 5 splittings on the surface 0.29 eV (31%) too low and the 3 recombinations 0.28 eV (22%) too high. In rev-vdW-DF2, 29 differences between them of over 0.2 eV (0.87 on average) were 58% off, and 86% had the right sign. So rev-vdW-DF2 missed our pass mark (0.2 eV and 25%, with differences under 50% off and 85% right in sign). RPBE met it. Trends between faces are barely tested. No measured case had a halogen, a precursor or a large ligand, or was on Mo or a silicide.", "A random 162 steps were searched again on PET-MAD alone, about three times as hard and from another seed. In rev-vdW-DF2 its top was over 0.1 eV lower (about 14% of a typical barrier) in 24, and that much higher in 11. Only 10 of the lower ones were converged saddles that lead to the products, and those were at most 0.5 eV lower.", "As a test of the program alone, VASP made r²SCAN+rVV10 single points on the same structures for 1099 steps of smaller fragments without spin. Its barriers differed from our DFT code's by a mean 0.004 eV (0.6% of their mean size), and by at most 0.03."], "outcome": "On the lowest proposed path DFT couldn't converge this step's saddle, so the barrier is only an estimate, which may be too high or too low. The top is no stationary point: DFT relaxed it with its reacting coordinates held where PET-MAD's path was highest, and with springs on any other bond within the adsorbate that was about to part. Its distances from the slab were held too, as a first relaxation slid away from that point or was otherwise unsound. ", "in_rev-vdW-DF2": {"apart": {"H*": "H to 3 Co"}, "along_the_path": {"top": {"eV_against_the_top_on_the_structures_mesh": 0.0, "parting_C4–H6_Å": 1.11, "bonded": "C to 1 Co; I to 3 Co"}}, "at_the_top": {"bonds_to_the_slab_Å": {"C1–Co(s)": [2.0], "I7–Co(s)": [2.48, 2.54, 2.97]}, "own_bonds_Å": {"C1–H2": 1.12, "C1–H3": 1.1, "C1–C4": 1.45, "C4–H5": 1.1, "C4–H6": 1.11, "C4–I7": 2.5}, "bader_charge_e": -0.24, "bader_charges_e": {"C1": -0.19, "H2": 0.02, "H3": 0.02, "C4": -0.11, "H5": 0.04, "H6": 0.04, "I7": -0.07}, "work_function_eV": {"clean": 5.21, "with_it": 4.26}, "d_band_centre_of_the_bonded_atoms_when_clean_eV": -1.39, "moment_of_the_cell_μB": {"clean": 106.89, "with_it": 106.0}, "largest_move_of_a_slab_atom_Å": 0.16, "wavenumbers_cm-1": "198i 13i 15 63 129 161 255 407 455 665 888 908 998 1087 1183 1344 1416 2767 2913 2984 3028", "structure_Å": "C1 0.00 0.00 2.12; H2 1.05 0.38 2.11; H3 -0.03 -0.98 2.61; C4 -0.83 1.00 2.76; H5 -1.12 0.84 3.81; H6 -0.63 2.06 2.52; I7 -3.25 0.79 2.17; Co(s) -0.27 -0.25 0.16; Co(s) -2.81 -0.31 0.00; Co(s) -4.03 1.92 0.04; Co(s) -1.52 1.89 0.02"}}, "notes": ["CH2CH2I* has no energy, as it relaxed to C2H4* + I*.", "CH2CHI* has no energy, as it relaxed to CH2CH* + I*."], "run_times": ["a search for a fragment's poses with the learned potential PET-MAD (71 atoms): 753 s on 16 vCPUs (Intel Xeon).", "a search for a step's saddles with the learned potential PET-MAD (71 atoms): 4,914 s on 16 vCPUs (Intel Xeon).", "rev-vdW-DF2 search for a saddle and its ends in our DFT code, with the learned potential PET-MAD choosing the steps (71 atoms): 1,791 s on 16 vCPUs (Intel Xeon).", "rev-vdW-DF2 relaxation of a slab in our DFT code (64 atoms): 82 s on 16 vCPUs (Intel Xeon).", "rev-vdW-DF2 single point on a slab in our DFT code, with a search for lower electronic states, 3 runs (64 to 71 atoms): 138 to 294 s each on 16 vCPUs (AMD EPYC, Intel Xeon).", "r²SCAN+rVV10 single point on a slab in our DFT code, with a search for lower electronic states, 2 runs (64 to 71 atoms): 241 to 479 s each on 16 vCPUs (AMD EPYC, Intel Xeon).", "optB88-vdW single point on a slab in our DFT code, with a search for lower electronic states, 2 runs (64 to 71 atoms): 271 to 277 s each on 16 vCPUs (AMD EPYC, Intel Xeon).", "RPBE single point on a slab in our DFT code, with a search for lower electronic states, 2 runs (64 to 71 atoms): 124 to 166 s each on 16 vCPUs (AMD EPYC, Intel Xeon).", "searches for saddles and their ends with a learned potential, and not DFT (71 atoms): 10 s on one shared H100.", "rev-vdW-DF2 relaxation of a held top in our DFT code, with the learned potential PET-MAD choosing the steps (71 atoms): 188 s on 16 vCPUs (AMD EPYC).", "rev-vdW-DF2 force constants of an adsorbate by finite differences in our DFT code, 2 runs (71 atoms): 618 to 1,148 s each on 16 vCPUs (AMD EPYC, Intel Xeon)."]}